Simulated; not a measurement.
{"formula": "FeNi3", "space_group": "Pm-3m", "property": "the elastic constants, and the bulk, shear and Young's moduli", "method": {"name": "small strains, starting from the crystal as relaxed in revPBE+D3", "program": "our DFT code", "run_in": "revPBE+D3", "as_run": ["Our DFT code strained the relaxed crystal, in revPBE+D3."], "in_general": "The cell is strained slightly along each independent direction, its atoms are relaxed, and the elastic constants are read from the stresses, in the ground state's own method and magnetic order. The moduli are Hill's means for a dense polycrystal at 0 K. They say how a perfect crystal gives at first, and nothing of when it yields or breaks. Our DFT code, VASP or ABINIT gives the forces and stresses, and our own scripts fit the constants to them. Outside our DFT code they also relax the atoms, and they correct VASP's stress for its cutoff."}, "notes": ["Our DFT code strained the relaxed crystal, in revPBE+D3."], "values": {"bulk_modulus_in_GPa": 217, "shear_modulus_in_GPa": 112, "Young's_modulus_in_GPa": 287}, "structure": {"cell": {"a": 3.494}, "sites": [["Fe", "1a", 0, 0, 0], ["Ni", "3c", 0, 0.5, 0.5]], "relaxed_in": "revPBE+D3", "starting_structure": "a measured one from the Crystallography Open Database"}, "notes_on_the_results": {"notes": ["Elastic constants in GPa (atoms relaxed under strains of about 2%): C₁₁ = 308, C₁₂ = 171, C₄₄ = 155.", "A polycrystal, by Hill's mean: bulk modulus 217 GPa, shear modulus 112 GPa, Young's modulus 287 GPa, Poisson's ratio 0.28."]}, "run_times": {"this_calculation": ["Our DFT code, revPBE+D3 relaxation in a fixed cell for the elastic constants, 3 runs (4 atoms, 21×21×21 k-mesh, spin-polarised, 1 step): 6 to 53 s each on 16 vCPUs, summing to 1.9 min."]}}